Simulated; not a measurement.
{"formula": "Ba5Sb2O10", "space_group": "Cmc2_1", "property": "refractive index and optical absorption", "method": {"name": "r²SCAN by independent particles, moved to HSE06's gap, without excitons, local fields, phonons or spin–orbit coupling", "program": "dft", "known_error": "In our tests on 54 crystals with direct gaps over 1.2 eV, it missed the refractive index measured below the gap by 3% on average, while Abbe numbers were about a quarter too high, and absorption near the edge was often only half the measured."}, "notes": ["If p, d or f levels of Sb form a band edge, spin–orbit coupling mixes them, which can brighten a weak or forbidden transition, though not one that parity forbids, and can shrink the spread between polarisations.", "The remaining notes are on the crystal's structure and ground state.", "The gap in r²SCAN is typically 20 to 30% too narrow, by our tests."], "structure": {"cell": {"a": 6.085, "b": 10.578, "c": 18.121}, "sites": [["Ba", "4a", 0, 0.0019, 0], ["Ba", "4a", 0, 0.0066, 0.2619], ["Ba", "4a", 0, 0.3175, 0.1107], ["Ba", "4a", 0, 0.3294, 0.8813], ["Ba", "4a", 0, 0.3406, 0.6514], ["Sb", "4a", 0, 0.3304, 0.4596], ["Sb", "4a", 0, 0.3422, 0.3015], ["O", "4a", 0, 0.0682, 0.1305], ["O", "4a", 0, 0.1937, 0.3743], ["O", "4a", 0, 0.4806, 0.5205], ["O", "4a", 0, 0.4933, 0.7548], ["O", "8b", 0.2154, 0.4075, 0.3836], ["O", "8b", 0.2323, 0.2403, 0.5099], ["O", "8b", 0.2423, 0.2755, 0.2444]], "relaxed_in": "r²SCAN", "starting_structure": "a guess, made by putting other elements into another crystal's structure, and relaxing or resizing it with learned potentials"}, "values": {"refractive_index_at_long_wavelengths": 1.9, "electronic_permittivity": 3.62, "refractive_index_at_589_nm": 1.94, "refractive_index_at_589_nm_by_polarisation": {"along a": 1.91, "along b": 1.93, "along c": 1.97}, "birefringence_at_long_wavelengths": 0.053, "birefringence_at_589_nm": 0.057, "abbe_number": 38, "onset_of_direct_absorption_at_1_per_μm_eV": 4.69, "onset_above_band_gap_eV": 0.33, "onset_of_direct_absorption_at_10_per_μm_eV": 5.47, "direct_absorption_at_589_nm_per_μm": 0, "efficiency_of_an_ideal_solar_cell_0.5_μm_thick_by_direct_absorption_percent": 0.0}, "ground_state": {"method": "r²SCAN", "program": "dft", "energy_above_hull_meV_per_atom": 0, "magnetic_order": "none"}, "notes_on_the_results": {"notes": ["Every transition is moved up by 0.92 eV, which makes the least direct gap 4.44 eV, as in HSE06. The band gap in HSE06 is 4.36 eV, and without phonons nothing is absorbed between the two.", "The transition across r²SCAN's least direct gap, at Γ, is weak: its Kane energy 2|p|²/m is 0.32 eV, as a mean over polarisations (0.00 along a, 0.00 along b and 0.95 along c). The first transition at that point whose mean Kane energy is 1 eV or more lies 1.29 eV higher.", "Some polarisation reaches 1 per μm at 4.56 eV, and at 4.77 eV all of them do, a spread of 0.21 eV. By axis, it is first reached at 4.77 eV along a, 4.65 eV along b and 4.56 eV along c.", "Up to 11 eV, the mean ε₂, smoothed by 0.1 eV, has peaks of 1.3 at 5.6 eV, 3.7 at 6.9 eV, 5.1 at 9.3 eV and 4.9 at 10.5 eV.", "The onsets share the error of HSE06's gap. In our tests on crystals other than halides to which it gave 4 to 6 eV, HSE06 missed 14 measured band gaps by 0.4 eV on average, nearly always too narrow, and 28 edges of absorption by as much, either way."]}, "run_times": {"this_property": ["HSE06 single point with band energies (34 atoms, 9 k-points, bands at 6 k-points): 52 s on 16 vCPUs (AMD EPYC).", "r²SCAN single point with independent-particle optics (34 atoms, 30 k-points, 307 bands, k·p interpolation between the k-points): 4.2 min on 4 vCPUs (AMD EPYC).", "r²SCAN single point with independent-particle optics (34 atoms, 30 k-points, 1 k-point for the optics, 114 empty bands): 2.5 min on 4 vCPUs (AMD EPYC).", "Together these used 41 vCPU-minutes."]}}